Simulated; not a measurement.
{"formula": "Rb2BeGeO4", "space_group": "Fddd", "property": "effective masses", "method": {"name": "r²SCAN without spin–orbit coupling or phonons, as the bare bands' conductivity masses, averaged over each edge's carriers at 300 K", "program": "The DFT code and BoltzTraP2 26.3.1", "known_error": "We have no test on bands as narrow as its holes', whose masses depend strongly on the functional, and whose real carriers often hop as small polarons, while in our tests the electrons' masses of 12 semiconductors were 8% off HSE06's."}, "notes": ["A carrier's mass is the harmonic mean over directions.", "The distance to the next band is the least at one k-point, among the states within 0.1 eV of the edge.", "Values are capped at 50 mₑ. A heavier mass is only rough, and the interpolation's noise can make it far too light.", "The remaining notes are on the crystal's structure and ground state.", "The gap in r²SCAN is typically 20 to 30% too narrow, by our tests."], "structure": {"origin_choice": 2, "cell": {"a": 4.634, "b": 11.635, "c": 20.122}, "sites": [["Rb", "16g", 0.125, 0.125, 0.2977], ["Be", "8a", 0.125, 0.125, 0.125], ["Ge", "8b", 0.125, 0.125, 0.625], ["O", "32h", 0.1094, 0.2961, 0.4182]], "relaxed_in": "r²SCAN", "starting_structure": "a calculated one from the Alexandria database"}, "values": {"electron_mass_mₑ": 0.45, "electron_masses_by_direction_mₑ": {"along a": 0.42, "along b": 0.45, "along c": 0.5}, "electron_density_of_states_mass_mₑ": 0.45, "effective_density_of_conduction_states_at_300_K_per_cm3": 7.5e+18, "conduction_bottom_at": "Γ", "distance_to_the_next_conduction_band_eV": 1.25, "hole_mass_mₑ": 5.7, "hole_masses_by_direction_mₑ": {"along a": 2.3, "along b": 11, "along c": "over 50"}, "hole_density_of_states_mass_mₑ": 8.4, "effective_density_of_valence_states_at_300_K_per_cm3": 6.1e+20, "valence_top_at": "Γ", "distance_to_the_next_valence_band_eV": 0.0}, "ground_state": {"method": "r²SCAN", "program": "dft", "energy_above_hull_meV_per_atom": 74, "magnetic_order": "none"}, "notes_on_the_results": {"notes": ["Holes, whose edge lies at Γ: 2.33 mₑ along a, 10.8 along b and 110 along c, with a harmonic mean of 5.65. Their density-of-states mass, with all bands and valleys, is 8.43 mₑ. At the edge's own wavevector, the next band lies 0.02 eV lower. Among the states within 0.1 eV of the edge, that vertical distance falls to zero."]}, "run_times": {"this_property": ["r²SCAN single point with band energies, 5 runs (16 atoms, 48 k-points): from 10 s (bands at 48 k-points) to 24 s (bands at 320 k-points) on 16 vCPUs (Intel Xeon), summing to 75 s.", "r²SCAN single point with band energies, 2 runs (16 atoms, 48 k-points): 12 s (bands at 1 k-point) and 15 s (bands at 17 k-points) on 4 vCPUs (Intel Xeon).", "BoltzTraP2, band interpolation and Boltzmann transport (16 atoms, 7 bands, 365 irreducible k-points): 13 s on 4 vCPUs (AMD EPYC).", "Together these used 23 vCPU-minutes."]}}